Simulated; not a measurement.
{"material": "P-6m2 WC(10-10) on R-3m PtCoO₂(0001)", "family": "joints between two conductors", "design": {"substrate": "PtCoO2", "film": "WC", "fit": 1}, "method": "One abrupt interface between two stoichiometric slabs in vacuum, at 0 K, with the film strained to the substrate. Indices are on the axes of each space group's standard setting. Each crystal was relaxed beforehand in r²SCAN+rVV10 in VASP. The learned potential PET-MAD ranked its faces and endings, and with D3 chose the arrangement, and but for magnetic metals and some other magnets set the film's thinning and inner displacements and each slab's far face, which DFT holds as they are. r²SCAN+rVV10 in our DFT code (PAW, 480 eV, dipole correction) relaxed up to 6 Å on each side of the interface, and the same atoms of each slab alone, for up to three pairs of endings. The values are those of the pair with the highest work of separation less the cost of its two cuts, which is the potential's less what the bare slabs gain in DFT.", "check_against_measurements": {"summary": "The works were compared with published values for 30 pairs. The 6 pairs of solid elements, whose values rest on estimated surface energies, were 0.27 J/m² off (root mean square), but the 24 of a metal on a carbide, nitride or boride, mostly measured as liquid drops and then raised by 28% (the median by which the solid metals' calculated surface energies exceed their liquids' measured surface tensions), were 1.3 J/m² too high on average, and their differences hardly beat predicting none (1.15 against 1.26 J/m²). The work functions of 41 faces, nearly all of elements, were 0.31 eV off, and 0.11 eV too low on average. Works between other compounds, and the distance, are unchecked. About a fifth of the library was added after this comparison: most of its magnets, ordered alloys and semimetals, every crystal of over 24 atoms, and those with Pr, Nd or a noble gas.", "properties": {"work of separation": {"bar": "missed, with an error in a change of 1.18 J/m², against a bar of 0.45 and 1.44 for predicting no change", "least_change_taken_as_resolved": "1.45 J/m²"}, "contact potential": {"bar": "missed, with an error in a change of 0.41 eV, against a bar of 0.30 and 0.82 for predicting no change", "least_change_taken_as_resolved": "0.45 eV"}}}, "warnings": ["Nothing tests how far the two crystals would react in time, or whether this interface could be grown. Other faces, endings or oxygen contents can give very different values."], "substrate": {"formula": "PtCoO2", "space_group": "R-3m", "lattice_lengths_A": [2.815, 2.815, 17.819], "face": "(0001)", "cells_in_the_ending": 1, "outer_planes_before_relaxing": "Pt, O at 2.0 Å, Co at 3.0 Å", "on_the_relaxed_bare_face": "each element's outermost atom lies at a depth of 0.0 Å for Pt, 2.1 Å for O and 3.0 Å for Co", "bare_work_function_eV": 5.3}, "film": {"formula": "WC", "space_group": "P-6m2", "lattice_lengths_A": [2.905, 2.905, 2.833], "face": "(10-10)", "cells_in_the_ending": 1, "outer_planes_before_relaxing": "C, W at 0.8 Å, C at 2.5 Å", "on_the_relaxed_bare_face": "each element's outermost atom lies at a depth of 0.0 Å for C and 0.6 Å for W", "note": "The lattice lengths are the unstrained crystal's, and the bare levels the strained film's.", "bare_work_function_eV": 5.5}, "fit": "5 cells of WC(10-10) on 6 of PtCoO₂(0001), with [0001] along [1-210], in 41.2 Å² and 98 atoms; the film is strained by +0.7% and −0.6% in the plane and +0.1% along its normal", "values": {"work_of_separation_J_per_m2": 6.38, "shortest_distance_across_A": 1.98, "contact_potential_eV": 0.21}, "standard_errors": {}, "definitions": {"work_of_separation_J_per_m2": "The energy to part the interface into two relaxed slabs, with the film still strained.", "shortest_distance_across_A": "The shortest distance between an atom of the substrate and one of the film.", "contact_potential_eV": "The film's work function less the substrate's, on the bare faces that join."}, "search": ["the learned potential PET-MAD, with D3's dispersion, relaxed 32 placings of 2 pairs of endings, and has a work of separation of 5.48 J/m² for this one", "PtCoO₂ ends, before relaxing and in one cell of its face, in Pt, O at 2.0 Å, Co at 3.0 Å", "WC ends, before relaxing and in one cell of its face, in C, W at 0.8 Å, C at 2.5 Å"], "other_endings": [], "bonding": "shortest distance across 1.98 Å (C–Pt, the film's atom first); contacts within 1.17 times their covalent radii and 0.7 Å of both atoms' shortest: C–Pt 12.1 per nm² at 1.98–2.04 Å, W–Pt 2.4 per nm² at 2.66 Å", "structure": {"cell_A": [[2.815, 0.0, 0.0], [0.0, 14.629, 0.0], [0.0, 0.0, 35.84]], "symbols": "O Co O Pt O Co O Pt O Co O Pt O Co O Pt O Co O Pt O Co O Pt O Co O Pt O Co O Pt O Co O Pt O Co O Pt O Co O Pt O Co O Pt W C W C W C W C W C W C W C W C W C W C W C W C W C W C W C W C W C W C W C W C W C W C W C W C W C", "substrate_atoms": 48, "positions_from_the_learned_potential_A": [[1.41, 0.81, 6.67], [0.0, 1.62, 7.54], [1.41, 2.44, 8.54], [1.41, 2.44, 10.51], [1.42, 2.44, 12.52], [1.43, 0.82, 13.49], [0.02, 1.63, 14.45], [2.75, 1.63, 16.54], [0.0, 3.25, 6.67], [1.41, 4.06, 7.54], [0.0, 4.87, 8.54], [2.82, 4.88, 10.51], [2.81, 4.87, 12.52], [0.02, 3.25, 13.49], [1.43, 4.07, 14.46], [1.72, 4.18, 16.56], [1.41, 5.69, 6.67], [0.0, 6.5, 7.54], [1.41, 7.31, 8.54], [1.41, 7.31, 10.51], [1.39, 7.29, 12.49], [1.4, 5.68, 13.48], [2.79, 6.51, 14.43], [2.65, 6.72, 16.54], [0.0, 8.13, 6.67], [1.41, 8.94, 7.54], [0.0, 9.75, 8.54], [2.82, 9.75, 10.51], [2.8, 9.76, 12.49], [2.79, 8.12, 13.42], [1.37, 8.94, 14.33], [1.22, 8.95, 16.41], [1.41, 10.57, 6.67], [0.0, 11.38, 7.54], [1.41, 12.19, 8.54], [1.41, 12.19, 10.51], [1.41, 12.21, 12.51], [1.39, 10.58, 13.45], [2.79, 11.38, 14.43], [2.66, 11.18, 16.53], [0.0, 13.0, 6.67], [1.41, 13.82, 7.54], [0.0, 14.63, 8.54], [2.82, 14.63, 10.51], [0.02, 0.01, 12.52], [0.01, 13.01, 13.49], [1.43, 13.82, 14.46], [1.72, 13.72, 16.56], [0.96, 8.95, 29.17], [2.37, 7.49, 28.45], [0.96, 7.49, 26.74], [2.37, 8.95, 25.89], [0.97, 8.95, 24.21], [2.37, 7.49, 23.37], [0.98, 7.49, 21.67], [2.39, 8.95, 20.82], [1.01, 8.95, 19.11], [2.41, 7.44, 18.42], [0.96, 6.03, 29.17], [2.37, 4.56, 28.45], [0.96, 4.57, 26.74], [2.37, 6.03, 25.89], [0.97, 6.03, 24.21], [2.37, 4.57, 23.37], [0.96, 4.56, 21.69], [2.38, 6.02, 20.84], [0.96, 5.99, 19.14], [2.32, 4.5, 18.45], [0.96, 3.1, 29.17], [2.37, 1.64, 28.45], [0.96, 1.64, 26.74], [2.37, 3.1, 25.89], [0.97, 3.1, 24.21], [2.37, 1.64, 23.37], [0.96, 1.64, 21.7], [2.36, 3.1, 20.87], [0.96, 3.08, 19.18], [2.39, 1.63, 18.48], [0.96, 0.18, 29.17], [2.37, 13.34, 28.45], [0.96, 13.34, 26.74], [2.37, 0.18, 25.89], [0.97, 0.18, 24.21], [2.37, 13.34, 23.37], [0.96, 13.34, 21.69], [2.36, 0.18, 20.87], [0.96, 0.19, 19.17], [2.32, 13.4, 18.45], [0.96, 11.88, 29.17], [2.37, 10.42, 28.45], [0.96, 10.42, 26.74], [2.37, 11.88, 25.89], [0.97, 11.88, 24.21], [2.37, 10.42, 23.37], [0.97, 10.42, 21.67], [2.38, 11.89, 20.84], [0.96, 11.9, 19.14], [2.41, 10.46, 18.41]], "relaxed_positions_A": [[1.41, 0.81, 6.67], [0.0, 1.62, 7.54], [1.41, 2.44, 8.54], [1.41, 2.44, 10.51], [1.42, 2.44, 12.52], [1.42, 0.81, 13.5], [0.01, 1.63, 14.46], [2.67, 1.62, 16.56], [0.0, 3.25, 6.67], [1.41, 4.06, 7.54], [0.0, 4.87, 8.54], [2.82, 4.88, 10.51], [2.81, 4.87, 12.52], [0.01, 3.25, 13.5], [1.43, 4.06, 14.47], [1.75, 4.17, 16.59], [1.41, 5.69, 6.67], [0.0, 6.5, 7.54], [1.41, 7.31, 8.54], [1.41, 7.31, 10.51], [1.39, 7.29, 12.5], [1.4, 5.68, 13.49], [2.8, 6.5, 14.45], [2.64, 6.72, 16.57], [0.0, 8.13, 6.67], [1.41, 8.94, 7.54], [0.0, 9.75, 8.54], [2.82, 9.75, 10.51], [2.8, 9.76, 12.49], [2.8, 8.12, 13.44], [1.39, 8.94, 14.36], [1.21, 8.94, 16.5], [1.41, 10.57, 6.67], [0.0, 11.38, 7.54], [1.41, 12.19, 8.54], [1.41, 12.19, 10.51], [1.41, 12.21, 12.52], [1.4, 10.57, 13.46], [2.8, 11.38, 14.44], [2.64, 11.16, 16.57], [0.0, 13.0, 6.67], [1.41, 13.82, 7.54], [0.0, 14.63, 8.54], [2.82, 14.63, 10.51], [0.01, 0.0, 12.52], [0.0, 13.01, 13.5], [1.43, 13.82, 14.47], [1.74, 13.7, 16.59], [0.93, 8.94, 29.2], [2.34, 7.48, 28.48], [0.93, 7.48, 26.77], [2.33, 8.95, 25.92], [0.93, 8.95, 24.24], [2.34, 7.48, 23.4], [0.94, 7.48, 21.71], [2.35, 8.95, 20.85], [0.97, 8.95, 19.14], [2.38, 7.41, 18.47], [0.93, 6.02, 29.2], [2.34, 4.56, 28.48], [0.93, 4.56, 26.77], [2.33, 6.02, 25.92], [0.93, 6.02, 24.24], [2.34, 4.56, 23.4], [0.93, 4.55, 21.73], [2.34, 6.01, 20.89], [0.92, 6.0, 19.21], [2.28, 4.5, 18.51], [0.93, 3.09, 29.2], [2.34, 1.63, 28.48], [0.93, 1.63, 26.77], [2.33, 3.09, 25.92], [0.93, 3.09, 24.24], [2.34, 1.63, 23.4], [0.92, 1.63, 21.74], [2.33, 3.09, 20.9], [0.92, 3.09, 19.24], [2.35, 1.63, 18.52], [0.93, 0.17, 29.2], [2.34, 13.33, 28.48], [0.93, 13.33, 26.77], [2.33, 0.17, 25.92], [0.93, 0.17, 24.24], [2.34, 13.33, 23.4], [0.93, 13.34, 21.73], [2.33, 0.17, 20.9], [0.92, 0.18, 19.24], [2.28, 13.39, 18.51], [0.93, 11.87, 29.2], [2.34, 10.41, 28.48], [0.93, 10.41, 26.77], [2.33, 11.87, 25.92], [0.93, 11.87, 24.24], [2.34, 10.41, 23.4], [0.93, 10.41, 21.72], [2.34, 11.88, 20.89], [0.92, 11.89, 19.22], [2.38, 10.48, 18.47]], "largest_force_eV_per_A": 0.011}, "run_times": ["structure search with the learned potential PET-MAD and D3 (98 atoms): 138 s on 16 vCPUs (AMD EPYC).", "r²SCAN+rVV10 relaxation of a slab in our DFT code, 3 runs (48 to 98 atoms): 108 to 496 s each on 16 vCPUs (Intel Xeon).", "r²SCAN+rVV10 single point of a slab in our DFT code, 3 runs (48 to 98 atoms): 39 to 410 s each on 16 vCPUs (Intel Xeon)."]}